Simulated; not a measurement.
{"formula": "GaSb4Te7", "space_group": "P-3m1", "property": "Mössbauer parameters", "of": {"nucleus": "121Sb"}, "method": {"name": "r²SCAN+rVV10", "program": "dft", "known_error": "In our tests its isomer shifts missed 16 measured ones by 0.5 mm/s on average, and its quadrupole couplings missed 83 measured ones of various elements, three of them Sb's, by 10% in the median."}, "notes": ["The parameters are for atoms at rest. Velocities are for the γ ray of 37.13 keV. The coupling is eQVzz, for the ground level's tabulated quadrupole moment Q of −543 mb (Stone, IAEA, INDC(NDS)-0833, 2021). A site's number counts its element's sites in the structure's order.", "The isomer shift is against InSb, from the density at the nucleus by a straight line that is fitted to the measured shifts of 16 sites. In our tests that line put InSb itself at +0.47 mm/s, and not at zero. How well it ranks similar crystals hasn't been tested.", "Spin–orbit coupling is left out, which can move the gradients at and beside Sb and Te. In our tests it moved some heavy elements' by next to nothing, and Bi's in Bi₂Se₃ by over half."], "caution": "Some of these results are doubtful; see the notes after them.", "structure": {"cell": {"a": 4.242, "c": 24.132}, "sites": [["Ga", "1a", 0, 0, 0], ["Sb", "2d", "1/3", "2/3", 0.1507], ["Sb", "2d", "1/3", "2/3", 0.4172], ["Te", "1b", 0, 0, 0.5], ["Te", "2c", 0, 0, 0.2224], ["Te", "2d", "1/3", "2/3", 0.6541], ["Te", "2d", "1/3", "2/3", 0.9316]], "relaxed_in": "r²SCAN+rVV10", "starting_structure": "a calculated one from the Alexandria database"}, "values": {"sites": {"Sb1": {"isomer_shift_mm_per_s": -5.74, "quadrupole_coupling_mm_per_s": -0.39, "Vzz_1e21_V_per_m2": 0.89, "asymmetry": 0, "Vzz_axis": "along c"}, "Sb2": {"isomer_shift_mm_per_s": -6.02, "quadrupole_coupling_mm_per_s": -0.78, "Vzz_1e21_V_per_m2": 1.78, "asymmetry": 0, "Vzz_axis": "along c"}}, "mean_isomer_shift_mm_per_s": -5.88}, "ground_state": {"method": "r²SCAN+rVV10", "program": "dft", "energy_above_hull_meV_per_atom": 40, "magnetic_order": "none"}, "notes_on_the_results": {"notes": ["At Sb1, a coarser mesh of k-points changes the quadrupole coupling by 0.09 mm/s.", "By Löwdin's projections, Sb1's valence shell holds 1.91 s and 2.79 p electrons, of which the p orbital along the axis of Vzz holds 0.92 electrons, and the two across it 0.94 each on average; Sb2's valence shell holds 1.92 s and 2.77 p electrons, of which the p orbital along the axis of Vzz holds 0.91 electrons, and the two across it 0.93 each on average. These counts move charge from anions to cations, so they compare only between sites with like neighbours, and to about 0.03 electron. In our tests an imbalance of under 0.2 electron followed the gradient poorly. In a few test crystals an s electron was worth about −19 mm/s of shift, and a p electron +1."]}, "run_times": {"this_property": ["r²SCAN+rVV10 single point with electric field gradients, 2 runs (12 atoms): 15 s (288 k-points) and 26 s (576 k-points) on 16 vCPUs.", "r²SCAN+rVV10 single point (12 atoms, 288 k-points): 16 s on 16 vCPUs (AMD EPYC).", "Together these used 15 vCPU-minutes."]}}